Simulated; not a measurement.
{"formula": "AgGa5Bi", "space_group": "P4/mmm", "property": "optical response and colour of a metal", "method": {"name": "r²SCAN", "program": "dft", "known_error": "In our tests on 21 metals, its reflectance near 633 nm missed the measured one by 4 percentage points in the median, but by 19 to 28 in copper, TiN and AuAl₂, and in an earlier test by 38 in VN."}, "notes": ["The spectrum is that of independent particles, without local fields or spin–orbit coupling. The free electrons' damping isn't calculated, but taken as 0.1 eV. The transitions between bands are smeared by 0.1 eV, and their lifetimes, which would smooth peaks and dips, are left out.", "A reflectance is a flat surface's at normal incidence, and the colour is that of its mirror reflection in daylight. They and ε are means over polarisations. The film is free-standing and has that mean ε, and the sunlight is AM1.5G. The sphere is far smaller than the wavelength, and a value for a range is a mean over photon energy.", "The lowest plasmon is taken as the first energy at which ε₁ rises through zero with an ε₂ under 2, or under 5 if that zero is sharp. The strongest peak of energy loss can lie far higher. Over 8 eV ε₁ often grazes zero, so the plasmon can be many eV wide, and another zero could have counted. Its energy hasn't been tested against measurement."], "values": {"unscreened_plasma_energy_of_free_electrons_eV": 8.07, "least_unscreened_plasma_energy_over_polarisations_eV": 7.85, "polarisation_of_plasmon_and_onset": "none, as they are those of the mean ε", "lowest_plasmon_eV": 13.78, "interband_onset_eV": null, "reflectance_percent": {"450 nm": 83, "550 nm": 83, "633 nm": 84, "650 nm": 84}, "permittivity_at_633_nm": {"ε1": -34, "ε2": 23}, "interband_ε2": {"0.5 eV": 125, "0.75 eV": 104, "1 eV": 70, "1.25 eV": 53, "1.5 eV": 39, "2 eV": 21, "3 eV": 8.3, "5 eV": 3.3}, "plasmonic_quality_−ε1/ε2_at_633_nm": 1.5, "colour_CIELAB": {"L*": 93, "a*": 0, "b*": 0, "C*": 0}, "sunlight_absorbed_by_an_opaque_piece_percent": 16, "daylight_through_a_10_nm_film_percent": 13, "width_of_hyperbolic_range_eV": 0.0, "absorption_of_a_small_sphere_in_water_um2_per_um3": {"400 to 700 nm": 6.4, "700 to 1350 nm": 1.5}, "mean_interband_ε2_from_800_to_2500_nm": 76}, "structure": {"cell": {"a": 4.106, "c": 8.613}, "sites": [["Ag", "1a", 0, 0, 0], ["Ga", "1c", 0.5, 0.5, 0], ["Ga", "4i", 0, 0.5, 0.2357], ["Bi", "1d", 0.5, 0.5, 0.5]], "relaxed_in": "r²SCAN", "starting_structure": "a calculated one from the Alexandria database"}, "ground_state": {"method": "r²SCAN", "program": "dft", "energy_above_hull_meV_per_atom": 160, "magnetic_order": "none"}, "notes_on_the_results": {"notes": ["The free electrons' plasma energy is 8.07 eV (7.9 across c and 8.5 along c). With the transitions between bands, the lowest plasmon lies at 13.78 eV, where the mean ε₁ rises through zero and ε₂, with the free electrons' part, is 0.30.", "The mean ε₂ of the transitions between bands is already over 1 at 0.3 eV, the lowest energy that is looked at, so no onset is given. A clear window, in which it stays under 1 just above the plasmon, is looked for only where the plasmon lies under 5 eV.", "At 633 nm, depending on the polarisation, it reflects 81% across c and 89% along c, a contrast of 8 points.", "The absorption of a small sphere of it in water has no strong, clear peak between 0.5 and 5 eV, but rises to 95 μm² per μm³ by 5 eV. The sphere's plasmon needs ε₁ near −3.5 and a small ε₂."]}, "run_times": {"this_property": ["r²SCAN single point with independent-particle optics (7 atoms, 432 k-points, 95 bands, k·p interpolation between the k-points): 32 s on 4 vCPUs (AMD EPYC)."]}}